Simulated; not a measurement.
{"formula": "BaLa2TiN4", "space_group": "Cmcm", "property": "Seebeck coefficient against doping and temperature", "of": {"carriers": "electrons"}, "method": {"name": "Boltzmann equation at a constant relaxation time, on r²SCAN's bands with spin–orbit coupling", "program": "The DFT code and BoltzTraP2 26.3.1", "known_error": "In our only tests with gaps over 1 eV in r²SCAN, on three oxides and TiCoSb, whose gaps reach 2.2 eV, it fell short of all 14 measured coefficients, typically by a third. Our checks add no k-points between the lines that a note describes, so a value can occasionally be off by several times what they show, above all where many bands cross near an edge, as in a supercell."}, "notes": ["Each mass is that of one parabolic band with as many electrons and the same conductivity or Seebeck coefficient.", "The values without an axis are for grains of all orientations side by side.", "While one sign of carrier conducts, the coefficient depends on how the relaxation time changes with energy, and not on its length. The second set of values has scattering in proportion to the density of states, which in doped crystals missed measurements by more, nearly always falling short, and sometimes had the wrong sign.", "The highest power factor is sought among the dopings of 10¹⁷ to 10²¹ per cm³ that give the coefficient the carriers' own sign, and leave the Fermi level within 0.5 eV of the gap.", "Doping only moves the Fermi level in the static crystal's bands, which is crude at 10²¹ per cm³. Phonon drag and polarons are left out, and whether the crystal can be so doped or so heated isn't calculated.", "The remaining notes are on the crystal's structure and ground state.", "The gap in r²SCAN is typically 20 to 30% too narrow, by our tests."], "structure": {"cell": {"a": 3.668, "b": 12.77, "c": 12.498}, "sites": [["Ba", "4c", 0, 0.1021, 0.25], ["La", "8f", 0, 0.3705, 0.0391], ["Ti", "4c", 0, 0.8266, 0.25], ["N", "4a", 0, 0, 0], ["N", "4c", 0, 0.3981, 0.25], ["N", "8f", 0, 0.2582, 0.6278]], "relaxed_in": "r²SCAN", "starting_structure": "a calculated one from the Alexandria database"}, "values": {"net_doping_per_cm3": [1e+18, 1e+19, 1e+20, 1e+21], "seebeck_coefficient_microvolt_per_K": {"300 K": [-465, -278, -133, -36], "600 K": [-593, -396, -213, -69], "900 K": [-651, -456, -264, -98]}, "seebeck_coefficient_with_scattering_by_density_of_states_microvolt_per_K": {"300 K": [-373, -184, -65, -20], "600 K": [-493, -298, -134, -36], "900 K": [-565, -369, -187, -52]}, "seebeck_coefficient_by_axis_microvolt_per_K": {"a": {"300 K": [-454, -266, -124, -38], "600 K": [-582, -386, -206, -72], "900 K": [-642, -450, -260, -100]}, "b": {"300 K": [-468, -280, -135, -31], "600 K": [-591, -395, -210, -66], "900 K": [-650, -453, -260, -100]}, "c": {"300 K": [-482, -295, -145, null], "600 K": [-609, -412, -225, -70], "900 K": [-663, -466, -272, -95]}}, "conductivity_over_relaxation_time_1e18_per_ohm_m_s": {"300 K": [0.051, 0.51, 5.1, 42], "600 K": [0.049, 0.49, 4.9, 40], "900 K": [0.046, 0.46, 4.5, 38]}, "conductivity_over_relaxation_time_by_axis_1e18_per_ohm_m_s": {"a": {"300 K": [0.066, 0.66, 5.9, 45], "600 K": [0.058, 0.58, 5.5, 43], "900 K": [0.052, 0.52, 5.0, 41]}, "b": {"300 K": [0.048, 0.48, 4.8, 36], "600 K": [0.046, 0.46, 4.5, 35], "900 K": [0.043, 0.42, 4.1, 33]}, "c": {"300 K": [0.04, 0.4, 4.5, 44], "600 K": [0.044, 0.44, 4.6, 42], "900 K": [0.044, 0.44, 4.4, 39]}}, "undoped_seebeck_coefficient_microvolt_per_K": {"900 K": -647}, "undoped_seebeck_coefficient_with_scattering_by_density_of_states_microvolt_per_K": {"900 K": -744}, "undoped_seebeck_coefficient_by_axis_microvolt_per_K": {"a": {"900 K": -401}, "b": {"900 K": -839}, "c": {"900 K": -838}}, "undoped_conductivity_over_relaxation_time_1e18_per_ohm_m_s": {"900 K": 0.0047}, "undoped_conductivity_over_relaxation_time_by_axis_1e18_per_ohm_m_s": {"a": {"900 K": 0.0062}, "b": {"900 K": 0.0039}, "c": {"900 K": 0.004}}, "undoped_carriers_of_each_sign_per_cm3": {"900 K": 9.1e+16}, "fermi_level_above_the_conduction_band_bottom_eV": {"300 K": [-0.06, 0.0, 0.09, 0.31], "600 K": [-0.2, -0.08, 0.06, 0.3], "900 K": [-0.37, -0.19, 0.0, 0.28]}, "conductivity_mass_in_electron_masses": {"300 K": [0.55, 0.55, 0.55, 0.68], "600 K": [0.57, 0.57, 0.58, 0.7], "900 K": [0.61, 0.61, 0.62, 0.74]}, "seebeck_mass_in_electron_masses": {"300 K": [0.8, 0.85, 1.1, 1.2], "600 K": [1.1, 1.1, 1.2, 1.2], "900 K": [1.2, 1.2, 1.2, 1.2]}, "highest_power_factor_over_relaxation_time_1e10_W_per_m_K2_s": {"300 K": 9.6, "600 K": 26, "900 K": 43}, "doping_at_that_power_factor_per_cm3": {"300 K": 2e+20, "600 K": 3e+20, "900 K": 4e+20}, "seebeck_coefficient_at_that_power_factor_microvolt_per_K": {"300 K": -100, "600 K": -139, "900 K": -153}, "gap_of_these_bands_eV": 1.31}, "ground_state": {"method": "r²SCAN", "program": "dft", "energy_above_hull_meV_per_atom": 35, "magnetic_order": "none"}, "notes_on_the_results": {"notes": ["The bands have a gap of 1.31 eV, against a gap of 1.38 eV without spin–orbit coupling. r²SCAN puts empty f bands too low and filled ones too high, so these results would be unreliable if the narrow f bands of La lay near a band edge, which this calculation doesn't tell.", "The sums count the calculated bands' states within 1.2 eV of the band edges, with BoltzTraP2's limit on the Fermi function's argument (fd._FD_XMAX) set to 60. For the second set, our script finds the mean squared velocity at each energy in bins of 0.005 meV, on up to eight randomly shifted k-meshes.", "BoltzTraP2 interpolated the bands from 322 k-points that symmetry leaves distinct, and misses further points near the edges by about 1 meV. The crystal's lattice planes lie up to 12.5 Å apart, so each k-point near a band edge was put on a line of 12 across the zone, at right angles to those planes. As a check, the sums were repeated with lines of half as many, and with a Fourier series that is smoother from one line to the next, each time with other random shifts. That changes the given tables of Seebeck coefficients and conductivities by 5% or less, with a coefficient's size taken as at least 86 μV/K and at most 500. Any that it changes by over 5%, or doesn't give, is null, as is an axis's coefficient wherever its conductivity is. So is any mass or power factor that rests on one, or itself changes by over 10%, or whose best doping isn't settled.", "The undoped values hang on the gap, and the coefficient above all on the assumption that electrons and holes have the same relaxation time. At 900 K they hold only for a perfect crystal, since a real one's defects can outnumber so few carriers. At 300 and 600 K so few carriers cross the gap that they aren't given."]}, "run_times": {"this_property": ["r²SCAN+SOC single point with band energies, 3 runs (16 atoms, 40 k-points): from 33 s (bands at 29 k-points) to 60 s (bands at 108 k-points) on 16 vCPUs (Intel Xeon), summing to 2.2 min.", "r²SCAN+SOC single point with band energies (16 atoms, 40 k-points, bands at 187 k-points): 5.4 min on 16 vCPUs (Intel Xeon).", "BoltzTraP2, band interpolation and Boltzmann transport, 3 runs (16 atoms, 14 bands): from 19 s (322 irreducible k-points) to 24 s (217 irreducible k-points) on 4 vCPUs (AMD EPYC), summing to 65 s.", "Together these used 2.1 vCPU-hours."]}}